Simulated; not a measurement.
{"material": "I4₁md NbAs(001) on Fm-3m ZrB₁₂(100)", "family": "joints between two conductors", "design": {"substrate": "ZrB12", "film": "NbAs", "fit": 1}, "method": "One abrupt interface between two stoichiometric slabs in vacuum, at 0 K, with the film strained to the substrate. Indices are on the axes of each space group's standard setting. Each crystal was relaxed beforehand in r²SCAN+rVV10 in VASP. The learned potential PET-MAD ranked its faces and endings, and with D3 chose the arrangement, and but for magnetic metals and some other magnets set the film's thinning and inner displacements and each slab's far face, which DFT holds as they are. On earlier builds of our DFT code (PAW, 480 eV, dipole correction), r²SCAN+rVV10 first relaxed up to 6 Å on each side of the interface, and the same atoms of each slab alone, for up to three pairs of endings. The reported pair is the one that then had the highest work of separation less the cost of its two cuts, which is the potential's less what the bare slabs gain in DFT. The (001) of NbAs is cut with its metal outermost. Wherever its bare slab's outer plane isn't yet wholly of As, the method starts that slab again with its outer bilayer slid and turned over, so that each Nb lies over an atom of As in the next bilayer, and each As over one of Nb. The film is then joined to the substrate again. PET-MAD, with D3, tries 48 placings of the two relaxed slabs as rigid bodies, and r²SCAN+rVV10 relaxes the best. That cell ends 1.07 J/m² above the first, so the first is reported. In the reported joined cell, NbAs's outer plane is still wholly of Nb. The other bare slab is the search's own, and may not be its lowest.", "check_against_measurements": {"summary": "The works were compared with published values for 30 pairs. The 6 pairs of solid elements, whose values rest on estimated surface energies, were 0.27 J/m² off (root mean square), but the 24 of a metal on a carbide, nitride or boride, mostly measured as liquid drops and then raised by 28% (the median by which the solid metals' calculated surface energies exceed their liquids' measured surface tensions), were 1.3 J/m² too high on average, and their differences hardly beat predicting none (1.15 against 1.26 J/m²). The work functions of 41 faces, nearly all of elements, were 0.31 eV off, and 0.11 eV too low on average. Works between other compounds, and the distance, are unchecked. About a fifth of the library was added after this comparison: most of its magnets, ordered alloys and semimetals, every crystal of over 24 atoms, and those with Pr, Nd or a noble gas.", "properties": {"work of separation": {"bar": "missed, with an error in a change of 1.18 J/m², against a bar of 0.45 and 1.44 for predicting no change", "least_change_taken_as_resolved": "1.45 J/m²"}, "contact potential": {"bar": "missed, with an error in a change of 0.41 eV, against a bar of 0.30 and 0.82 for predicting no change", "least_change_taken_as_resolved": "0.45 eV"}}}, "warnings": ["Nothing tests how far the two crystals would react in time, or whether this interface could be grown. Other faces, endings or oxygen contents can give very different values."], "caution": "Some of these results are doubtful; see the notes after them.", "substrate": {"formula": "ZrB12", "space_group": "Fm-3m", "lattice_lengths_A": [7.388, 7.388, 7.388], "face": "(100)", "cells_in_the_ending": 1, "outer_planes_before_relaxing": "B₄, B₄ at 1.2 Å, ZrB₄ at 2.4 Å", "on_the_relaxed_bare_face": "each element's outermost atom lies at a depth of 0.0 Å for B and 2.5 Å for Zr", "bare_work_function_eV": 4.87}, "film": {"formula": "NbAs", "space_group": "I4_1md", "lattice_lengths_A": [3.454, 3.454, 11.718], "face": "(001)", "cells_in_the_ending": 1, "outer_planes_before_relaxing": "Nb, As at 1.0 Å, Nb at 2.9 Å", "on_the_relaxed_bare_face": "each element's outermost atom lies at a depth of 0.0 Å for As and 1.0 Å for Nb", "note": "The lattice lengths are the unstrained crystal's, and the bare levels the strained film's.", "bare_work_function_eV": 4.48}, "fit": "9 cells of NbAs(001) on 4 of ZrB₁₂(100), with [100] along [011], in 109.2 Å² and 228 atoms; the film is strained by +0.9% and +0.9% in the plane and −0.7% along its normal", "values": {"work_of_separation_J_per_m2": 2.4, "shortest_distance_across_A": 2.11, "contact_potential_eV": -0.39}, "standard_errors": {}, "definitions": {"work_of_separation_J_per_m2": "The energy to part the interface into two relaxed slabs, with the film still strained.", "shortest_distance_across_A": "The shortest distance between an atom of the substrate and one of the film.", "contact_potential_eV": "The film's work function less the substrate's, on the bare faces that join."}, "search": ["the learned potential PET-MAD, with D3's dispersion, relaxed 32 placings of 2 pairs of endings, and has a work of separation of 4.52 J/m² for this one, against its own bare slabs", "ZrB₁₂ ends, before relaxing and in one cell of its face, in B₄, B₄ at 1.2 Å, ZrB₄ at 2.4 Å", "NbAs ends, before relaxing and in one cell of its face, in Nb, As at 1.0 Å, Nb at 2.9 Å"], "other_endings": ["ranked 0.32 J/m² behind, before the first pair was started again, was the pair with ZrB₁₂ ending in ZrB₄, B₄ at 1.3 Å, B₄ at 2.4 Å", "only the first pair of endings was started again, so the others' values aren't given"], "bonding": "shortest distance across 2.11 Å (Nb–B, the film's atom first); contacts within 1.17 times their covalent radii and 0.7 Å of both atoms' shortest: Nb–B 40.3 per nm² at 2.11–2.89 Å", "structure": {"cell_A": [[10.448, 0.0, 0.0], [0.0, 10.448, 0.0], [0.0, 0.0, 34.56]], "symbols": "Zr B B B B B B B B B B B B Zr B B B B B B B B B B B B Zr B B B B B B B B B B B B Zr B B B B B B B B B B B B Zr B B B B B B B B B B B B Zr B B B B B B B B B B B B Zr B B B B B B B B B B B B Zr B B B B B B B B B B B B Zr B B B B B B B B B B B B Zr B B B B B B B B B B B B Zr B B B B B B B B B B B B Zr B B B B B B B B B B B B As Nb As Nb As Nb As Nb As Nb As Nb As Nb As Nb As Nb As Nb As Nb As Nb As Nb As Nb As Nb As Nb As Nb As Nb As Nb As Nb As Nb As Nb As Nb As Nb As Nb As Nb As Nb As Nb As Nb As Nb As Nb As Nb As Nb As Nb As Nb As Nb", "substrate_atoms": 156, "positions_from_the_learned_potential_A": [[2.65, 2.56, 7.13], [3.68, 0.27, 6.71], [2.03, 0.07, 6.93], [10.39, 3.16, 6.98], [10.19, 1.53, 6.7], [0.92, 0.89, 7.94], [4.32, 4.31, 7.93], [0.99, 4.24, 7.86], [4.39, 0.84, 8.18], [1.73, 1.7, 9.24], [3.52, 3.49, 9.23], [1.74, 3.48, 9.21], [3.52, 1.71, 9.33], [0.01, 0.0, 10.49], [0.86, 2.62, 10.49], [4.4, 2.65, 10.52], [2.58, 0.82, 10.52], [2.6, 4.37, 10.49], [3.5, 3.5, 11.76], [1.73, 1.73, 11.76], [3.5, 1.73, 11.76], [1.73, 3.5, 11.76], [4.26, 4.26, 13.09], [0.89, 0.89, 12.95], [4.32, 0.94, 13.02], [0.94, 4.32, 13.04], [2.46, 2.46, 14.15], [3.48, 10.39, 14.22], [1.78, 10.44, 14.21], [10.38, 3.48, 14.22], [10.44, 1.78, 14.21], [0.88, 0.88, 15.43], [4.25, 4.26, 15.02], [0.94, 4.28, 15.44], [4.28, 0.93, 15.46], [1.6, 1.61, 16.88], [3.5, 3.5, 16.22], [1.86, 3.28, 16.49], [3.28, 1.88, 16.5], [2.65, 7.78, 7.13], [3.68, 5.5, 6.71], [2.03, 5.3, 6.93], [10.39, 8.38, 6.98], [10.19, 6.75, 6.7], [0.92, 6.11, 7.94], [4.32, 9.53, 7.93], [0.99, 9.46, 7.86], [4.39, 6.06, 8.18], [1.73, 6.93, 9.24], [3.52, 8.72, 9.23], [1.74, 8.71, 9.21], [3.52, 6.93, 9.33], [0.01, 5.23, 10.49], [0.86, 7.85, 10.49], [4.4, 7.87, 10.52], [2.58, 6.05, 10.52], [2.6, 9.59, 10.49], [3.5, 8.72, 11.76], [1.73, 6.95, 11.76], [3.5, 6.95, 11.76], [1.73, 8.72, 11.76], [4.37, 9.63, 12.9], [0.82, 6.08, 12.9], [4.46, 5.99, 12.76], [0.88, 9.57, 12.94], [2.47, 7.99, 14.17], [3.5, 5.52, 14.12], [1.77, 5.41, 14.22], [0.01, 8.67, 14.21], [0.06, 6.97, 14.22], [0.86, 6.13, 15.59], [4.31, 9.59, 15.59], [0.87, 9.58, 15.43], [4.56, 5.88, 15.49], [1.93, 7.13, 16.54], [3.31, 8.51, 16.54], [1.62, 8.82, 16.82], [3.58, 6.86, 16.33], [7.88, 2.56, 7.13], [8.9, 0.27, 6.71], [7.25, 0.07, 6.93], [5.17, 3.16, 6.98], [4.97, 1.53, 6.7], [6.15, 0.89, 7.94], [9.55, 4.31, 7.93], [6.22, 4.24, 7.86], [9.62, 0.84, 8.18], [6.96, 1.7, 9.24], [8.75, 3.49, 9.23], [6.96, 3.48, 9.21], [8.74, 1.71, 9.33], [5.23, 0.0, 10.49], [6.08, 2.62, 10.49], [9.62, 2.65, 10.52], [7.8, 0.82, 10.52], [7.83, 4.37, 10.49], [8.72, 3.5, 11.76], [6.95, 1.73, 11.76], [8.72, 1.73, 11.76], [6.95, 3.5, 11.76], [9.63, 4.37, 12.9], [6.08, 0.82, 12.91], [9.57, 0.88, 12.94], [5.99, 4.46, 12.77], [7.97, 2.48, 14.16], [8.66, 0.01, 14.2], [6.97, 0.06, 14.22], [5.51, 3.5, 14.13], [5.39, 1.77, 14.22], [6.13, 0.85, 15.59], [9.59, 4.32, 15.59], [5.87, 4.57, 15.49], [9.58, 0.87, 15.43], [7.13, 1.93, 16.54], [8.51, 3.32, 16.54], [6.86, 3.58, 16.32], [8.82, 1.63, 16.82], [7.88, 7.78, 7.13], [8.9, 5.5, 6.71], [7.25, 5.3, 6.93], [5.17, 8.38, 6.98], [4.97, 6.75, 6.7], [6.15, 6.11, 7.94], [9.55, 9.53, 7.93], [6.22, 9.46, 7.86], [9.62, 6.06, 8.18], [6.96, 6.93, 9.24], [8.75, 8.72, 9.23], [6.96, 8.71, 9.21], [8.74, 6.93, 9.33], [5.23, 5.23, 10.49], [6.08, 7.85, 10.49], [9.62, 7.87, 10.52], [7.8, 6.05, 10.52], [7.83, 9.59, 10.49], [8.72, 8.72, 11.76], [6.95, 6.95, 11.76], [8.72, 6.95, 11.76], [6.95, 8.72, 11.76], [9.56, 9.56, 12.95], [6.19, 6.19, 13.09], [9.51, 6.13, 13.02], [6.12, 9.5, 13.03], [7.99, 7.99, 14.15], [8.67, 5.05, 14.22], [6.95, 4.94, 14.13], [5.04, 8.67, 14.22], [4.93, 6.94, 14.12], [6.19, 6.2, 15.03], [9.57, 9.57, 15.43], [6.16, 9.51, 15.45], [9.51, 6.17, 15.45], [6.94, 6.95, 16.22], [8.84, 8.84, 16.87], [7.16, 8.57, 16.5], [8.57, 7.16, 16.5], [3.48, 8.7, 27.86], [1.74, 10.44, 26.94], [3.48, 10.45, 24.95], [1.74, 8.71, 23.99], [1.75, 10.45, 22.07], [3.48, 8.73, 21.09], [5.23, 8.81, 19.08], [3.4, 7.05, 18.43], [6.96, 8.7, 27.86], [5.22, 10.44, 26.94], [6.96, 10.45, 24.95], [5.22, 8.71, 23.99], [5.22, 10.45, 22.05], [6.96, 8.74, 21.09], [8.8, 8.84, 19.24], [7.09, 7.07, 18.36], [10.45, 8.7, 27.86], [8.71, 10.44, 26.94], [10.45, 10.45, 24.95], [8.7, 8.71, 23.99], [8.68, 0.0, 22.07], [10.44, 8.71, 21.17], [1.64, 8.83, 19.24], [0.01, 7.14, 18.0], [3.48, 5.22, 27.86], [1.74, 6.96, 26.94], [3.48, 6.96, 24.95], [1.74, 5.22, 23.99], [1.75, 6.96, 22.03], [3.47, 5.22, 21.1], [5.22, 5.22, 19.07], [3.34, 3.37, 18.35], [6.96, 5.22, 27.86], [5.22, 6.96, 26.94], [6.96, 6.96, 24.95], [5.22, 5.22, 23.99], [5.22, 6.97, 22.02], [6.96, 5.23, 21.1], [8.76, 5.23, 19.1], [7.03, 3.4, 18.42], [10.45, 5.22, 27.86], [8.71, 6.96, 26.94], [10.45, 6.96, 24.95], [8.7, 5.22, 23.99], [8.68, 6.96, 22.03], [10.44, 5.22, 21.06], [1.67, 5.22, 19.1], [10.42, 3.31, 18.01], [3.48, 1.74, 27.86], [1.74, 3.48, 26.94], [3.48, 3.48, 24.95], [1.74, 1.74, 23.99], [1.75, 3.48, 22.03], [3.48, 1.71, 21.09], [5.2, 1.64, 19.08], [3.3, 10.43, 17.97], [6.96, 1.74, 27.86], [5.22, 3.48, 26.94], [6.96, 3.48, 24.95], [5.22, 1.74, 23.99], [5.21, 3.47, 22.02], [6.95, 1.72, 21.08], [8.79, 1.62, 19.23], [7.14, 0.02, 17.97], [10.45, 1.74, 27.86], [8.71, 3.48, 26.94], [10.45, 3.48, 24.95], [8.7, 1.74, 23.99], [8.68, 3.49, 22.03], [10.44, 1.74, 21.17], [1.63, 1.6, 19.24], [10.45, 0.0, 17.48]], "relaxed_positions_A": [[2.65, 2.56, 7.13], [3.68, 0.27, 6.71], [2.03, 0.07, 6.93], [10.39, 3.16, 6.98], [10.19, 1.53, 6.7], [0.92, 0.89, 7.94], [4.32, 4.31, 7.93], [0.99, 4.24, 7.86], [4.39, 0.84, 8.18], [1.73, 1.7, 9.24], [3.52, 3.49, 9.23], [1.74, 3.48, 9.21], [3.52, 1.71, 9.33], [0.01, 0.0, 10.49], [0.86, 2.62, 10.49], [4.4, 2.65, 10.52], [2.58, 0.82, 10.52], [2.6, 4.37, 10.49], [3.5, 3.5, 11.76], [1.73, 1.73, 11.76], [3.5, 1.73, 11.76], [1.73, 3.5, 11.76], [4.29, 4.29, 13.04], [0.89, 0.9, 12.97], [4.34, 0.92, 13.0], [0.93, 4.34, 13.01], [2.51, 2.51, 14.15], [3.49, 10.43, 14.25], [1.79, 10.46, 14.24], [10.41, 3.49, 14.25], [10.44, 1.8, 14.24], [0.85, 0.86, 15.48], [4.26, 4.26, 15.12], [0.94, 4.3, 15.53], [4.29, 0.92, 15.55], [1.57, 1.59, 16.9], [3.49, 3.5, 16.31], [1.85, 3.27, 16.57], [3.27, 1.85, 16.59], [2.65, 7.78, 7.13], [3.68, 5.5, 6.71], [2.03, 5.3, 6.93], [10.39, 8.38, 6.98], [10.19, 6.75, 6.7], [0.92, 6.11, 7.94], [4.32, 9.53, 7.93], [0.99, 9.46, 7.86], [4.39, 6.06, 8.18], [1.73, 6.93, 9.24], [3.52, 8.72, 9.23], [1.74, 8.71, 9.21], [3.52, 6.93, 9.33], [0.01, 5.23, 10.49], [0.86, 7.85, 10.49], [4.4, 7.87, 10.52], [2.58, 6.05, 10.52], [2.6, 9.59, 10.49], [3.5, 8.72, 11.76], [1.73, 6.95, 11.76], [3.5, 6.95, 11.76], [1.73, 8.72, 11.76], [4.33, 9.59, 12.94], [0.85, 6.11, 12.94], [4.39, 6.06, 12.83], [0.89, 9.56, 12.97], [2.5, 7.96, 14.16], [3.48, 5.45, 14.15], [1.76, 5.35, 14.24], [-0.0, 8.66, 14.24], [0.03, 6.96, 14.25], [0.87, 6.13, 15.62], [4.31, 9.58, 15.63], [0.88, 9.57, 15.47], [4.55, 5.89, 15.52], [1.91, 7.13, 16.6], [3.32, 8.53, 16.61], [1.61, 8.83, 16.85], [3.58, 6.85, 16.42], [7.88, 2.56, 7.13], [8.9, 0.27, 6.71], [7.25, 0.07, 6.93], [5.17, 3.16, 6.98], [4.97, 1.53, 6.7], [6.15, 0.89, 7.94], [9.55, 4.31, 7.93], [6.22, 4.24, 7.86], [9.62, 0.84, 8.18], [6.96, 1.7, 9.24], [8.75, 3.49, 9.23], [6.96, 3.48, 9.21], [8.74, 1.71, 9.33], [5.23, 0.0, 10.49], [6.08, 2.62, 10.49], [9.62, 2.65, 10.52], [7.8, 0.82, 10.52], [7.83, 4.37, 10.49], [8.72, 3.5, 11.76], [6.95, 1.73, 11.76], [8.72, 1.73, 11.76], [6.95, 3.5, 11.76], [9.59, 4.34, 12.94], [6.11, 0.85, 12.95], [9.56, 0.89, 12.96], [6.07, 4.37, 12.85], [7.93, 2.5, 14.16], [8.65, 0.01, 14.24], [6.96, 0.03, 14.25], [5.43, 3.46, 14.16], [5.34, 1.75, 14.25], [6.13, 0.85, 15.63], [9.59, 4.33, 15.63], [5.89, 4.56, 15.52], [9.57, 0.88, 15.47], [7.12, 1.91, 16.6], [8.55, 3.32, 16.6], [6.88, 3.58, 16.38], [8.84, 1.62, 16.86], [7.88, 7.78, 7.13], [8.9, 5.5, 6.71], [7.25, 5.3, 6.93], [5.17, 8.38, 6.98], [4.97, 6.75, 6.7], [6.15, 6.11, 7.94], [9.55, 9.53, 7.93], [6.22, 9.46, 7.86], [9.62, 6.06, 8.18], [6.96, 6.93, 9.24], [8.75, 8.72, 9.23], [6.96, 8.71, 9.21], [8.74, 6.93, 9.33], [5.23, 5.23, 10.49], [6.08, 7.85, 10.49], [9.62, 7.87, 10.52], [7.8, 6.05, 10.52], [7.83, 9.59, 10.49], [8.72, 8.72, 11.76], [6.95, 6.95, 11.76], [8.72, 6.95, 11.76], [6.95, 8.72, 11.76], [9.55, 9.56, 12.97], [6.15, 6.16, 13.04], [9.53, 6.11, 13.0], [6.11, 9.52, 13.01], [7.94, 7.95, 14.15], [8.7, 5.11, 14.24], [6.98, 5.03, 14.16], [5.1, 8.69, 14.24], [5.0, 6.97, 14.15], [6.18, 6.19, 15.12], [9.59, 9.59, 15.48], [6.15, 9.52, 15.54], [9.52, 6.16, 15.54], [6.94, 6.95, 16.32], [8.87, 8.87, 16.89], [7.17, 8.6, 16.59], [8.59, 7.19, 16.58], [3.48, 8.71, 27.98], [1.74, 10.45, 27.06], [3.48, 10.45, 25.06], [1.74, 8.71, 24.1], [1.74, 10.45, 22.17], [3.49, 8.74, 21.16], [5.24, 8.83, 19.14], [3.45, 7.06, 18.52], [6.96, 8.71, 27.98], [5.22, 10.45, 27.06], [6.96, 10.45, 25.06], [5.22, 8.71, 24.1], [5.22, 10.45, 22.16], [6.94, 8.74, 21.18], [8.79, 8.8, 19.32], [7.04, 7.08, 18.45], [10.44, 8.71, 27.98], [8.7, 10.45, 27.06], [10.44, 10.45, 25.06], [8.7, 8.71, 24.1], [8.69, 0.01, 22.17], [10.44, 8.72, 21.25], [1.65, 8.78, 19.3], [0.0, 7.13, 18.07], [3.48, 5.22, 27.98], [1.74, 6.97, 27.06], [3.48, 6.97, 25.06], [1.74, 5.23, 24.1], [1.75, 6.96, 22.14], [3.48, 5.22, 21.18], [5.22, 5.23, 19.16], [3.4, 3.38, 18.45], [6.96, 5.22, 27.98], [5.22, 6.97, 27.06], [6.96, 6.97, 25.06], [5.22, 5.23, 24.1], [5.22, 6.98, 22.13], [6.95, 5.23, 21.18], [8.77, 5.23, 19.15], [6.98, 3.41, 18.49], [10.44, 5.22, 27.98], [8.7, 6.97, 27.06], [10.44, 6.97, 25.06], [8.7, 5.23, 24.1], [8.69, 6.96, 22.14], [10.44, 5.23, 21.15], [1.66, 5.22, 19.15], [10.43, 3.33, 18.08], [3.48, 1.74, 27.98], [1.74, 3.48, 27.06], [3.48, 3.49, 25.06], [1.74, 1.75, 24.1], [1.75, 3.49, 22.14], [3.49, 1.71, 21.18], [5.2, 1.63, 19.14], [3.3, 10.43, 18.04], [6.96, 1.74, 27.98], [5.22, 3.48, 27.06], [6.96, 3.49, 25.06], [5.22, 1.75, 24.1], [5.22, 3.48, 22.13], [6.94, 1.72, 21.16], [8.77, 1.68, 19.3], [7.14, 0.03, 18.04], [10.44, 1.74, 27.98], [8.7, 3.48, 27.06], [10.44, 3.49, 25.06], [8.7, 1.75, 24.1], [8.68, 3.49, 22.14], [10.44, 1.74, 21.25], [1.65, 1.65, 19.32], [10.44, 0.0, 17.59]], "largest_force_eV_per_A": 0.062}, "notes_on_the_results": {"warnings": ["Alone, the slab of NbAs has rearranged, moving an atom of Nb by 2.1 Å. Its bare levels are that slab's, and the work is measured against it.", "The new slab is one more start, and not a search of the face's reconstructions, and the second joined cell is one more placing. A lower joined cell would have a higher work, and could have another line-up and dipole. The comparison with measurements had each search's own bare slabs and joined cell, so it doesn't test a work that is found this way.", "The pairs of endings were ranked before this one was started again, and another could come first if it were too. The standard errors don't allow for that."]}, "run_times": ["structure search with the learned potential PET-MAD and D3 (228 atoms): 476 s on 16 vCPUs (AMD EPYC).", "r²SCAN+rVV10 relaxation of a slab in our DFT code, 5 runs (72 to 228 atoms): 78 to 1,416 s each on 16 vCPUs (AMD EPYC, Intel Xeon).", "r²SCAN+rVV10 single point of a slab in our DFT code, 5 runs (72 to 228 atoms): 97 to 385 s each on 16 vCPUs (AMD EPYC, Intel Xeon).", "r²SCAN+rVV10 single point of a slab in our DFT code, 2 runs (228 atoms): 296 to 381 s each on 16 vCPUs (Intel Xeon).", "r²SCAN+rVV10 single point of a slab in our DFT code, 3 runs (72 to 156 atoms): 131 to 177 s each on 8 vCPUs (AMD EPYC).", "r²SCAN+rVV10 relaxation of a slab in our DFT code (72 atoms): 105 s on 8 vCPUs (AMD EPYC).", "search of a film's placings with the learned potential PET-MAD and D3 (228 atoms): 89 s on 16 vCPUs (Intel Xeon).", "r²SCAN+rVV10 relaxation of a slab in our DFT code (228 atoms): 536 s on 16 vCPUs (Intel Xeon)."]}